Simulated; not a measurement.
{"formula": "Ca4AuSn3", "space_group": "Pmm2", "property": "Mössbauer parameters", "of": {"nucleus": "197Au"}, "method": {"name": "r²SCAN", "program": "dft", "known_error": "Those of linear gold(I) were 11 to 38% too small, and those of square-planar gold(III) up to 1.9 mm/s off, most of all where the measured one is near zero."}, "notes": ["Spin–orbit coupling is left out, which can move the gradients at and beside Au and Sn. In our tests it moved some heavy elements' by next to nothing, and Bi's in Bi₂Se₃ by over half.", "The line was fitted to shifts from −1.47 to +2.45 mm/s, so one outside that range may be further off."], "structure": {"cell": {"a": 4.409, "b": 4.679, "c": 11.381}, "sites": [["Ca", "1a", 0, 0, 0], ["Ca", "1b", 0, 0.5, 0.4765], ["Ca", "1c", 0.5, 0, 0.7082], ["Ca", "1d", 0.5, 0.5, 0.2147], ["Au", "1a", 0, 0, 0.2697], ["Sn", "1b", 0, 0.5, 0.7656], ["Sn", "1c", 0.5, 0, 0.4226], ["Sn", "1d", 0.5, 0.5, 0.9305]], "relaxed_in": "r²SCAN", "starting_structure": "a calculated one from the Alexandria database"}, "values": {"sites": {"Au": {"isomer_shift_mm_per_s": null, "quadrupole_splitting_mm_per_s": 1.62, "Vzz_1e21_V_per_m2": 14.9, "asymmetry": 0.38, "Vzz_axis": "along b"}}}, "ground_state": {"method": "r²SCAN", "program": "dft", "energy_above_hull_meV_per_atom": 52, "magnetic_order": "none"}, "notes_on_the_results": {"notes": ["The parameters are for atoms at rest. Velocities are for the γ ray of 77.3 keV. The splitting has the sign of eQVzz, for the ground level's tabulated quadrupole moment Q of +547 mb (Stone, IAEA, INDC(NDS)-0833, 2021).", "At Au the isomer shift comes out as +4.96 mm/s.", "By Löwdin's projections in the DFT code, Au's d orbitals hold 9.67 electrons, and dxy + dx²−y² − (dxz + dyz)/2 − dz² is −0.04, with z along the axis of Vzz. These counts move charge from anions to cations, so they compare only between sites with like neighbours, and to about 0.03 electron. A positive imbalance makes Vzz more positive, but uneven p orbitals, which aren't counted, often outweigh it.", "The isomer shift is against a source in Pt, from the density at the nucleus by a straight line that is fitted to the measured shifts of 12 sites. It misses those by nearly a fifth of their range, so the shift isn't given as a value."]}, "run_times": {"this_property": ["r²SCAN single point with electric field gradients (8 atoms, 1,690 k-points): 4.9 min on 4 vCPUs (Intel Xeon).", "r²SCAN single point with electric field gradients on a coarser k-mesh as a check (8 atoms, 792 k-points): 55 s on 4 vCPUs (Intel Xeon).", "r²SCAN single point (8 atoms, 384 k-points): 68 s on 4 vCPUs (Intel Xeon).", "Together these used 28 vCPU-minutes."]}}